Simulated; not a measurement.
{"formula": "CdCN2", "space_group": "R-3m", "property": "point defect", "of": {"defect": "interstitial Cd"}, "method": {"name": "r²SCAN supercell at one k-point, searched from several starting structures in PBEsol, relaxed in VASP, given its energies by single points in our DFT code, corrected for its size, and set against HSE06's band edges", "program": "VASP 6.6.1 for the supercells' structures, with our DFT code for their energies, our DFT code for the band edges and the permittivity, and pydefect 0.10.1 for the correction", "known_error": "This sort of defect wasn't checked systematically, but donors' levels deeper than 0.1 eV were 0.4 eV from measured ones on average, and anion vacancies' 0.6 eV; formation energies were 0.5 eV off for Schottky and Frenkel pairs, nearly all in halides, and a like calculation of neutral oxygen vacancies was 0.8 eV off. All those tests but the oxygen vacancies' had VASP's energies for the supercells, and not our DFT code's. The cells weren't relaxed again in our DFT code, which would usually change the energies only slightly. A capture's relaxation and emission peak are more sensitive to that."}, "notes": ["Charges from +2 to 0 were calculated, in a supercell of 64 atoms whose images lie 9.5 Å apart. There, at one mean-value k-point, away from Γ, VASP relaxed seven defect structures with PBEsol, and then, with r²SCAN, the best at each charge that the defect held. A relaxation stops, often at its first step in the second functional, once it is predicted to gain under 4 meV more in the first or 8 meV in the second, and that gain is counted. One that runs out of steps may have up to 50 meV left. The size correction (after Kumagai and Oba) uses a static permittivity of 8.1 to 16.9 by axis.", "Each charge's spin was chosen in PBEsol, at a k-point that splits degenerate levels, so a higher one may be the true one. Only its likeliest places were calculated, so a lower one may have been missed. Only the nearest neighbours are listed, so longer bonds may be left out. HSE06 often makes so wide a gap too narrow, by a few tenths of an eV or, in the widest, by over 2 eV, so levels may lie further from one edge or both than is given, and one just inside the true gap may be missed. The edges' error also passes into the formation energies of charged states, and of those with a shallow or localised carrier.", "The remaining notes are on the crystal's structure and ground state.", "The gap in r²SCAN is typically 20 to 30% too narrow, by our tests."], "caution": "Some of these results are doubtful; see the notes after them.", "values": {"host_band_gap_eV": 3.63, "stable_charges": [2, 0], "further_charges_may_be_stable": true, "transition_levels": [{"charges": "+2/0", "above_valence_band_eV": 1.1, "below_conduction_band_eV": 2.53}], "formation_energy_with_fermi_level_at_valence_band_top_eV": {"+2": 0.81, "+1": 2.18, "0": 3.02}, "formation_energy_with_fermi_level_in_mid_gap_eV": 3.02, "growth_for_these_energies": {"chemical_potentials_from_elements_at_0_K_eV": {"Cd": 0.0}, "in_equilibrium_with": ["elemental C", "elemental Cd"]}, "capture_of_a_carrier": {"charge_before": 2, "captures": "electron", "zero_phonon_line_eV": 2.26, "relaxation_energy_eV": 1.24, "mean_phonon_energy_meV": 36, "huang_rhys_factor": null, "classical_barrier_to_nonradiative_capture_eV": 0.21, "emission_peak_if_radiative_eV": 1.02, "emission_width_at_300_K_eV": 0.64}}, "structure": {"cell": {"a": 3.547, "c": 14.549}, "sites": [["Cd", "3a", 0, 0, 0], ["C", "3b", 0, 0, 0.5], ["N", "6c", 0, 0, 0.4156]], "relaxed_in": "r²SCAN", "starting_structure": "a measured one from the Crystallography Open Database"}, "ground_state": {"method": "r²SCAN", "program": "our DFT code", "energy_above_hull_meV_per_atom": 0, "magnetic_order": "none"}, "notes_on_the_results": {"notes": ["Aligned by the mean electrostatic potential, HSE06's valence-band top lies 0.48 eV below r²SCAN's, and its conduction-band bottom 0.36 eV above r²SCAN's, whose gap is 2.79 eV with the supercell's settings. Unless it is said below, a deep level stays put while those edges move, so its depth changes by that edge's shift.", "The formation energies and levels are from single points in our DFT code with r²SCAN, at the same k-point, on the structures that VASP relaxed: the perfect cell's and the defect's at charges of +2, +1 and 0. The elements' energies are our DFT code's too, as the chemical potentials are. The structures, the spins, the orbitals that decide which states count and the relaxation that follows a capture are VASP's. So are r²SCAN's own gap and band edges above.", "The level (+2/0) takes more than one electron at once (negative U), and there the charge +1 lies 0.27 eV higher.", "At a charge of +2, it has 4 N at 2.19 to 2.31 Å and 3 C at 2.52 to 2.55 Å. At a charge of 0, it has 3 N at 2.44 Å, 3 C at 2.53 Å and 1 Cd at 2.57 Å, and 3 N atoms have moved 0.9 Å away from it.", "By these energies the crystal can't form from N₂ at 1000 K and 1 bar (−1.03 eV for N), so the growth that needs the least of that gas is taken, whether or not it is the best.", "At a charge of +2 the defect can capture an electron from the conduction-band bottom, which frees 2.26 eV. The atoms then move, by 12.7 amu^½ Å in mass-weighted distance, and give 1.24 eV to phonons, so the emission peaks at 1.02 eV. Of that relaxation, 0.35 eV is the correction for the cell's size, mostly for the ions' polarisation beyond it. The motion and its forces are only those within the cell. By the forces that set off that motion, the phonons' mean energy is 36 meV, and so the Huang–Rhys factor is 35. That makes the band 0.50 eV wide at half its height in the cold, and 0.64 eV at 300 K. The two states' parabolas cross 0.21 eV up, which is the classical barrier to capture without light. Any error in HSE06's gap passes into these energies. This capture is at the level (+2/+1), 1.37 eV above the valence-band top and 2.26 eV below the conduction-band bottom. That isn't among the levels above, since the state at a charge of +1 misses being stable by 0.27 eV where it comes nearest. In that state, with one unpaired electron and 60% of the atoms' spin on two Cd, it has 3 N at 2.36 Å, 3 C at 2.44 Å and 1 Cd at 2.79 Å. Stiff modes rule the phonons' mean energy, and far softer ones the atoms' motion, so that Huang–Rhys factor can't be trusted. In our tests in GaN, this method's emission peaks were 0.15 to 0.9 eV too low.", "No run was made at a negative charge, since the search stops where PBEsol shows no level of the defect's own for more electrons, so such a state isn't ruled out."]}, "run_times": {"this_property": ["Our DFT code, r²SCAN single point, 5 runs: from 4 s (4 atoms, 196 k-points) to 77 s (64 atoms, 1 k-point) on 4 vCPUs, summing to 3.6 min.", "Our DFT code, HSE06 single point with band energies (4 atoms, 196 k-points, bands at 2 k-points): 13 s on 16 vCPUs (AMD EPYC).", "Our DFT code, r²SCAN single point with band energies (4 atoms, 320 k-points, bands at 4 k-points): 4 s on 4 vCPUs (AMD EPYC).", "Our DFT code, r²SCAN DFPT Γ-point phonons, permittivity and Born charges with their ground state (4 atoms, 320 k-points, further k-points of its own for the field's response): 14 s on 4 vCPUs (AMD EPYC).", "pydefect, finite-size charge corrections, 9 runs: 2 to 3 s each on 4 vCPUs, summing to 23 s.", "Its runs, timed or not, include those on the perfect crystal, and any on an element, but not those behind its hull of competing phases."]}}